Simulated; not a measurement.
{"formula": "RbPa2Br8", "space_group": "P-1", "property": "relaxed structure and formation energy", "method": {"name": "r²SCAN+rVV10", "program": "dft", "known_error": "On compounds of Pa to Cm in our tests, with or without rVV10, it missed over 50 measured formation enthalpies by 0.07 to 0.08 eV per atom and 147 volumes by 2.2% on average. Its competing phases and elements may have used any of our builds. Put on one zero, their energies agreed within 0.13 meV per atom in nine of ten, but about one magnetic run in fifty ended in another state."}, "notes": ["The values with spin–orbit coupling rest on a further run, with no atom moved and the spins started along c. All the others leave it out. With Pa to Cm we haven't tested the coupling's effect on the formation energy against measurement, and it can differ much between functionals and between programs.", "The hull is built from a list of measured and predicted phases of these elements, in the same method. Most of those were relaxed by a learned potential and then loosely by DFT, which in a few left the potential's cell as it was.", "In our tests the cohesive energies of Th to Cm missed by up to 1 eV per atom.", "A label such as Br1 counts that element's sites, in the structure's order.", "The formation energy is relative to bcc Rb, tetragonal Pa and solid Br₂.", "Our list of phases has no other structure of this formula, so none was compared.", "Few compounds of Pa have been made, so a missing competing phase is likelier than usual.", "A partly filled 5f shell has several states in r²SCAN, and a calculation can end in one that is up to 0.1 eV per atom above the lowest, with another gap and another ranking of the magnetic orders. An order of the 5f electrons can distort a crystal far more here than it really does: in our tests it strained a cubic one by 3.5%.", "The moments on protactinium are the spins alone, without the orbital moment, which opposes the spin and is usually as large or larger. The real moments on protactinium, and their order, may be quite different, or they may vanish.", "Protactinium has no stable isotope, so this crystal is radioactive.", "r²SCAN+rVV10 can choose the wrong magnetic order, or give one to a crystal that really has none."], "caution": "Some of these results are doubtful; see the notes after them.", "values": {"formation_energy_eV_per_atom": -1.729, "energy_above_hull_meV_per_atom": 26, "cohesive_energy_eV_per_atom": 4.13, "band_gap_eV": 0.13, "gap_is_direct": false, "least_direct_gap_eV": 0.15, "density_g_per_cm3": 5.07, "volume_Å3_per_atom": 35.34, "magnetic_order": "ferromagnetic", "kind_of_order_is_decided_in_this_method": false, "net_moment_μB_per_formula_unit": 3.0, "formation_energy_with_spin_orbit_eV_per_atom": -1.714, "band_gap_with_spin_orbit_eV": 0.12, "dimensions_of_bonding": 3, "is_polar": false, "nearest_neighbours_Å": {"Pa–Br": 2.76, "Rb–Br": 3.42}, "neighbours": {"Rb": "8 Br at 3.42 to 3.66 Å [2 more Br at 4.38 Å]", "Pa": "7 Br at 2.76 to 2.98 Å", "Br1": "2 Pa at 2.97 and 2.98 Å (106° apart) and 1 Rb at 3.42 Å", "Br2": "1 Pa at 2.76 Å and 1 Rb at 3.66 Å", "Br3": "2 Pa at 2.94 and 2.97 Å (107° apart) and 1 Rb at 3.63 Å", "Br4": "2 Pa at 2.94 and 2.95 Å (96° apart) and 1 Rb at 3.58 Å"}, "lowest_mixture_of_other_formulas": [{"formula": "Rb2PaBr6", "space_group": "P2_1/c", "share_of_atoms": 0.409, "formation_energy_eV_per_atom": -1.897, "structure_is_from": "Alexandria"}, {"formula": "PaBr3", "space_group": "Cmcm", "share_of_atoms": 0.364, "formation_energy_eV_per_atom": -1.637, "structure_is_by_analogy": true}, {"formula": "PaBr4", "space_group": "I4_1/a", "share_of_atoms": 0.227, "formation_energy_eV_per_atom": -1.688, "structure_is_by_analogy": true}], "energy_above_that_mixture_meV_per_atom": 26}, "structure": {"cell": {"a": 7.001, "b": 7.062, "c": 8.53, "alpha": 107.79, "beta": 95.62, "gamma": 100.91}, "sites": [["Rb", "1a", 0, 0, 0], ["Pa", "2i", 0.3173, 0.2238, 0.5656], ["Br", "2i", 0.0945, 0.8392, 0.6002], ["Br", "2i", 0.1931, 0.4253, 0.8553], ["Br", "2i", 0.3269, 0.4406, 0.3167], ["Br", "2i", 0.3901, 0.9265, 0.2632]], "relaxed_in": "r²SCAN+rVV10", "before_relaxation": {"source": "a calculated one from the Alexandria database", "space_group": "C2/m", "cell": {"a": 13.905, "b": 7.861, "c": 9.605, "beta": 116.43}, "sites": [["Rb", "2a", 0, 0, 0], ["Pa", "4i", 0.2518, 0, 0.5121], ["Br", "4i", 0.2292, 0, 0.7804], ["Br", "4i", 0.2764, 0, 0.2425], ["Br", "8j", 0.0784, 0.2458, 0.3616]]}}, "notes_on_the_results": {"notes": ["DFT reaches this structure both by itself and after a learned potential has taken the relaxation's first steps. No distortion of lower symmetry was looked for, except any that an order of spins or orbitals brings, so the crystal may be unstable against one.", "The crystal's relaxation began in space group C2/m with 11 atoms in the primitive cell, and didn't keep that symmetry.", "Through its 7 Br, Pa shares edges with 3 Pa. That count leaves out Rb.", "The PaBr₄ in the mixture lies 4 meV per atom below a measured form, which is in space group I4_1/amd (COD 1527192).", "The magnetic order is undecided, since an order that lay near or below parallel spins in rougher runs has no final run on this structure.", "The band gap is indirect, from the zone-boundary point k = (0.5, 0, 0) to the zone-boundary point k = (0.5, −0.5, 0.5). Both edges of the gap belong to the majority spin. The least direct gap within one spin lies at the zone-boundary point k = (0.5, −0.5, 0). r²SCAN puts the filled 5f levels of protactinium too high and the empty ones too low, so the real gap may be much wider than r²SCAN's, as it was by 1.5 to 2 eV in our tests of three dioxides. Here k is in the reciprocal axes of the conventional cell.", "Spin–orbit coupling changes the gap by at most a third, and on average narrows the direct gaps by under a third of the least one, so the bands are taken not to be inverted by it."]}, "run_times": {"relaxation_and_ground_state": ["The learned potential PET-MAD, first guess at the structure, which DFT may not use (11 atoms): 12 s on 4 vCPUs (Intel Xeon).", "r²SCAN+rVV10 single point, 2 runs (11 atoms): 16 s (72 k-points, light settings) and 29 s (24 k-points, spin-polarised) on 4 vCPUs (Intel Xeon).", "r²SCAN+rVV10 single point, 24 runs (spin-polarised): from 10 s (11 atoms, 75 k-points, light settings) to 67 s (11 atoms, 120 k-points) on 16 vCPUs (Intel Xeon), summing to 11 min.", "r²SCAN+rVV10 relaxation, 7 runs (spin-polarised): from 46 s (11 atoms, 24 k-points, 2 steps) to 9.2 min (11 atoms, 100 k-points, 13 steps) on 16 vCPUs (Intel Xeon), summing to 22 min.", "r²SCAN+rVV10 single point (11 atoms, 3×3×3 k-mesh, spin-polarised): 2.6 min on 4 vCPUs (Intel Xeon).", "r²SCAN+rVV10 single point, 15 runs (spin-polarised, light settings): from 19 s (11 atoms, 60 k-points) to 4.3 min (11 atoms, 72 k-points) on 16 vCPUs (Intel Xeon), summing to 17 min.", "r²SCAN+rVV10 relaxation, 13 runs (spin-polarised): from 28 s (22 atoms, 24 k-points, 2 steps) to 3.8 min (44 atoms, 12 k-points, 11 steps) on 16 vCPUs (Intel Xeon), summing to 21 min.", "r²SCAN+rVV10 single point with band energies, 3 runs (11 atoms, spin-polarised): from 23 s (36 k-points, bands at 20 k-points) to 60 s (120 k-points, bands at 59 k-points) on 16 vCPUs (Intel Xeon), summing to 2.2 min.", "r²SCAN+rVV10+SOC single point with band energies, 2 runs (11 atoms, 36 k-points): 45 s (with a search for the band edges over many further k-points) and 60 s (bands at 20 k-points) on 16 vCPUs (Intel Xeon).", "Together these used 20 vCPU-hours."]}}